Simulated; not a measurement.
{"formula": "Sc6GeS4", "space_group": "Cmcm", "property": "relaxed structure and formation energy", "method": {"name": "r²SCAN", "program": "dft", "known_error": "On compounds other than oxides and halides in our tests, it missed measured formation enthalpies by 0.06 eV per atom and volumes by 1.6% on average. Its competing phases and elements may have used any of our builds. Put on one zero, their energies agreed within 0.13 meV per atom in nine of ten, but about one magnetic run in fifty ended in another state."}, "notes": ["A learned potential took the relaxation's first steps, and DFT finished it. No distortion of lower symmetry was looked for, except any that an order of spins or orbitals brings, so the crystal may be unstable against one.", "The hull is built from a list of measured and predicted phases of these elements, in the same method. Most of those were relaxed by a learned potential and then loosely by DFT, which in a few left the potential's cell as it was.", "In our tests the cohesive energies of 22 transition metals missed by 0.4 eV per atom on average, and a compound carries its elements' errors in proportion.", "The states at the Fermi level are averaged over about 0.1 eV.", "A label such as Sc1 counts that element's sites, in the structure's order.", "The formation energy is relative to hcp Sc (ferromagnetic in r²SCAN, unlike the real metal; the moments lower that metal by about 40 meV per Sc atom), diamond Ge and orthorhombic S₈.", "Our list of phases has no other structure of this formula, so none was compared."], "values": {"formation_energy_eV_per_atom": -1.753, "energy_above_hull_meV_per_atom": 14, "cohesive_energy_eV_per_atom": 5.38, "band_gap_eV": 0.0, "states_at_fermi_level_per_eV_per_atom": 0.48, "unenhanced_sommerfeld_coefficient_mJ_per_K2_per_mol_of_atoms": 1.14, "density_g_per_cm3": 3.79, "volume_Å3_per_atom": 18.76, "magnetic_order": "none", "dimensions_of_bonding": 3, "is_polar": false, "nearest_neighbours_Å": {"Sc–S": 2.49, "Sc–Ge": 2.71}, "neighbours": {"Sc1": "6 S (2 at 2.55 and 4 at 2.61 Å) and 12 Sc at 3.62 to 3.71 Å [ScS₆ octahedron]", "Sc2": "2 S at 2.49 Å, 2 Ge at 2.71 Å and 12 Sc at 3.56 to 3.76 Å", "Sc3": "5 S (3 at 2.59 and 2 at 2.60 Å), 1 Ge at 3.28 Å and 12 Sc at 3.61 to 3.72 Å", "Sc4": "3 S (1 at 2.53 and 2 at 2.60 Å), 2 Ge at 2.82 Å and 11 Sc (1 at 3.11 and 10 at 3.56 to 3.76 Å)", "Ge": "8 Sc (2 at 2.71, 4 at 2.82 and 2 at 3.28 Å)", "S1 and S2": "6 Sc at 2.49 to 2.61 Å"}, "shortest_distances_of_other_pairs_Å": {"Ge–Ge": 3.71}, "lowest_mixture_of_other_formulas": [{"formula": "ScS", "space_group": "P6_3/mmc", "share_of_atoms": 0.727, "formation_energy_eV_per_atom": -2.123, "structure_is_by_analogy": true}, {"formula": "Sc5Ge3", "space_group": "P6_3/mcm", "share_of_atoms": 0.242, "formation_energy_eV_per_atom": -0.919, "structure_is_from": "the Materials Project"}, {"formula": "Sc", "share_of_atoms": 0.03}], "energy_above_that_mixture_meV_per_atom": 14}, "structure": {"cell": {"a": 3.714, "b": 12.057, "c": 18.427}, "sites": [["Sc", "4a", 0, 0, 0], ["Sc", "4c", 0, 0.1688, 0.25], ["Sc", "8f", 0, 0.273, 0.5862], ["Sc", "8f", 0, 0.4529, 0.1656], ["Ge", "4c", 0, 0.8327, 0.25], ["S", "8f", 0, 0.0899, 0.125], ["S", "8f", 0, 0.3618, 0.0417]], "relaxed_in": "r²SCAN", "before_relaxation": {"source": "a calculated one from the Alexandria database", "space_group": "Cmcm", "cell": {"a": 3.723, "b": 12.078, "c": 18.461}, "sites": [["Sc", "4a", 0, 0, 0], ["Sc", "4c", 0, 0.1697, 0.25], ["Sc", "8f", 0, 0.2733, 0.586], ["Sc", "8f", 0, 0.4524, 0.165], ["Ge", "4c", 0, 0.8336, 0.25], ["S", "8f", 0, 0.0899, 0.1253], ["S", "8f", 0, 0.3617, 0.0414]]}}, "notes_on_the_results": {"notes": ["Through its 2 to 6 S, each Sc shares edges with 0 to 12 Sc, and corners with 6 to 10 Sc (Sc–S–Sc 89 to 179°). That count leaves out Ge.", "No lower state came from starting with parallel or opposed spins."]}, "run_times": {"relaxation_and_ground_state": ["The learned potential PET-MAD, first guess at the structure, which DFT may not use (22 atoms): 13 s on 4 vCPUs (AMD EPYC).", "r²SCAN single point, 3 runs (22 atoms): from 24 s (80 k-points, light settings) to 53 s (24 k-points, spin-polarised) on 4 vCPUs (AMD EPYC), summing to 1.7 min.", "r²SCAN single point, 12 runs: from 17 s (22 atoms, 80 k-points, spin-polarised, light settings) to 97 s (44 atoms, 48 k-points, spin-polarised, light settings) on 16 vCPUs, summing to 5.6 min.", "r²SCAN relaxation (22 atoms, 90 k-points, 7 steps): 27 s on 16 vCPUs (AMD EPYC).", "r²SCAN single point with band energies (22 atoms, 216 k-points, bands at 126 k-points): 43 s on 16 vCPUs (AMD EPYC).", "Together these used 1.9 vCPU-hours."]}}